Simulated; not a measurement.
{"material": "amorphous SiO₂/largely crystalline HfO₂ with an oxide layer of 50% La and 50% Sr", "family": "dipole layers between amorphous silica and largely crystalline hafnia", "design": {"dopant": "La", "codopant": "Sr", "share": 50}, "added_cations_1e14_per_cm2": {"La": 3.63, "Sr": 3.63}, "method": "Learned potentials made this structure. NEP89 quenched the two films, and PET-MAD relaxed them, and then, with every mass set to 25 u, melted the middle of the stack at 5000 K, held it at 3200 K for 4.5 ps, cooled it to 1400 K in 9 ps and then to 100 K, and relaxed it. r²SCAN at 500 eV (PAW, Γ point, dipole correction) then relaxed it for up to 12 steps, towards 0.12 eV/Å. Atoms tagged 0 stayed where the potentials put them, and those tagged 2 moved as one body. The undoped stacks' and crystalline oxides' values were calculated beforehand in the DFT code, with the same PAW files. A threshold shift is the vacuum step of a blank, which is the same stack with a layer of HfO₂, less this stack's.", "check_against_measurements": "This method missed its check: for six elements, differences between mean shifts were 0.32 V off, where 0.25 was allowed and predicting no change gives 0.44. That supports a large change's direction, and not its size. The other quantities are unchecked. Measured with Sr alone, in other stacks: the most negative of five caps of unknown dose (Kirsch et al., Applied Physics Letters, 2008), whose shifts were 0.25 to 0.6 V in size (Sivasubramani et al., VLSI Symposium 2007).", "limits": "There is no silicon channel, gate metal or fixed charge, and the layer was put at the interface by hand. The potentials have no explicit long-range electrostatics. PET-MAD's energies favour large dipoles more than r²SCAN's do, so it probably exaggerates differences between layers. The slab's free faces can set its gap. The melt's height is fixed by an assumed volume for each oxide, which the added thickness mostly repeats.", "note": "This is one small glass. Its step scatters from glass to glass by 0.6 to 1.2 V, depending on the layer, so only the mean of many is a prediction. A state's shares are as the DFT code divides it among the atoms, and another division would give other shares.", "zero_of_the_shifts": "The blank only adds HfO₂ to HfO₂, which should shift nothing, yet its vacuum step lies 0.26 ± 0.05 V from that of the stack with no layer, for an unknown cause. So the zero of these shifts is unsure by about that much, and those from the blank were mostly more negative than the measured ones.", "threshold_shift_of_all_cells_V": {"mean": -0.976, "standard_error": 0.083, "cells": 127, "mean_from_the_stack_with_no_layer": -0.716}, "r2SCAN": {"vacuum_step_hafnia_less_silica_eV": -0.608, "slab_gap_eV": 4.165, "highest_filled_state_shares": {"Si": 0.0, "O": 0.95, "Hf": 0.05, "Sr": 0.0, "La": 0.0}, "lowest_empty_state_shares": {"Si": 0.03, "O": 0.45, "Hf": 0.03, "Sr": 0.06, "La": 0.43}, "threshold_shift_V": -1.171, "largest_force_left_eV_per_angstrom": 0.065, "dopants": {"La": {"effective_coordination_number": 5.51, "oxygen_bond_angstrom": 2.424, "share_of_its_oxygens_on_Si": 0.55, "share_of_its_oxygens_on_Hf": 0.5}, "Sr": {"effective_coordination_number": 5.56, "oxygen_bond_angstrom": 2.561, "share_of_its_oxygens_on_Si": 0.57, "share_of_its_oxygens_on_Hf": 0.48}}, "Si_O_Si_bridges": 41, "oxygens_on_one_Si": 14, "O_O_bonds": 0}, "structure_from_the_learned_potentials": {"cell_angstrom": [10.5, 10.5, 29.0], "elements": "Si O O Si O O O O O O O O O O Si O O O O Si O Si O Si O O O Si O O Si O Si Si O O O O O Si O O Si Si Si Si Si O O O O O O Si Si O O O Si Si Si Si O O O O O O Si Si O O O O O Hf O O Hf Hf O O O Hf Hf O Hf O Hf O O Hf O O O O O O O O O O Hf Hf O Hf O Hf Hf Hf O O Hf O O O O O O O O Hf O O O O O O Hf O O Hf O Hf Hf O Hf O Hf Hf Hf O O O Sr O La La O O O O O O Sr O La O O La Sr Sr", "tags": "011000001100101101111111010100100110011011101011111001101100001100000110122221121212221222111222221221211121111121112211121121211222111122212122111111111111111111", "positions_angstrom": [[5.218, 5.362, 7.822], [1.088, 6.469, 11.639], [8.85, 4.546, 9.985], [4.324, 3.213, 5.933], [1.137, 1.319, 5.749], [6.629, 0.207, 5.951], [0.399, 10.289, 7.903], [4.559, 6.758, 7.263], [2.935, 3.306, 9.995], [10.257, 3.449, 14.841], [2.836, 3.386, 5.291], [2.194, 7.564, 6.479], [9.575, 8.171, 11.883], [7.838, 1.337, 8.068], [1.575, 3.489, 9.112], [0.837, 8.65, 9.977], [4.456, 1.588, 6.062], [8.807, 9.403, 9.05], [4.065, 7.999, 12.301], [5.452, 4.246, 15.613], [5.37, 5.546, 9.405], [4.523, 9.698, 9.215], [3.856, 10.291, 10.575], [5.559, 3.083, 12.686], [0.028, 6.51, 5.33], [9.616, 0.822, 10.36], [10.154, 7.907, 7.484], [0.138, 7.49, 10.902], [5.563, 3.87, 5.057], [4.366, 4.037, 7.355], [0.232, 1.651, 11.151], [4.326, 9.26, 6.11], [7.028, 4.199, 5.759], [9.839, 5.325, 8.977], [8.809, 8.245, 14.376], [3.38, 8.829, 8.475], [7.637, 2.713, 5.967], [5.507, 8.673, 10.097], [4.28, 2.252, 12.088], [1.472, 2.885, 6.027], [10.134, 2.057, 12.642], [8.134, 10.165, 12.717], [6.932, 0.498, 12.027], [0.607, 7.782, 6.16], [10.305, 1.901, 14.357], [0.201, 0.11, 6.282], [8.35, 8.537, 12.853], [6.875, 3.826, 16.348], [5.578, 10.154, 18.246], [5.664, 4.521, 11.994], [6.824, 2.036, 12.502], [1.792, 2.91, 7.619], [9.182, 0.542, 5.97], [4.715, 9.196, 11.496], [8.338, 0.428, 9.388], [9.522, 5.233, 7.38], [7.075, 0.484, 10.41], [0.411, 2.882, 10.094], [10.381, 8.952, 8.716], [7.81, 1.194, 6.467], [5.103, 0.162, 6.503], [3.623, 8.076, 7.049], [0.987, 5.015, 9.032], [5.457, 3.239, 14.286], [5.194, 0.178, 8.111], [0.514, 9.245, 5.446], [6.644, 5.122, 7.054], [0.252, 3.848, 5.554], [9.777, 5.136, 5.793], [2.812, 2.652, 11.557], [9.68, 6.804, 9.729], [8.309, 4.967, 5.071], [5.67, 5.834, 15.278], [5.436, 8.565, 22.118], [5.437, 5.846, 21.934], [1.939, 7.101, 23.516], [1.938, 5.847, 21.934], [3.604, 1.947, 19.869], [9.086, 5.941, 19.741], [5.434, 1.845, 23.507], [7.196, 10.015, 20.203], [3.684, 0.552, 23.872], [8.563, 5.48, 13.412], [7.185, 9.683, 22.404], [0.186, 4.438, 22.422], [1.933, 3.32, 22.125], [5.262, 5.965, 19.861], [7.183, 2.993, 23.942], [8.933, 1.846, 23.51], [8.936, 3.324, 22.129], [8.643, 2.292, 18.127], [1.908, 0.203, 16.334], [5.538, 2.213, 18.201], [7.185, 8.247, 23.938], [1.929, 0.597, 21.921], [8.94, 5.852, 21.94], [8.933, 0.598, 21.921], [1.938, 8.568, 22.118], [2.124, 4.581, 18.183], [0.184, 2.992, 23.943], [5.434, 0.595, 21.92], [4.152, 3.619, 16.333], [3.686, 4.435, 22.414], [1.933, 0.756, 19.767], [7.159, 2.142, 20.142], [3.733, 3.361, 18.337], [3.688, 8.249, 23.937], [1.923, 5.693, 19.795], [7.159, 3.543, 18.48], [8.856, 9.634, 15.816], [5.949, 7.432, 18.665], [3.691, 4.553, 20.304], [5.437, 7.099, 23.517], [5.327, 4.733, 18.366], [0.33, 9.405, 16.404], [3.487, 7.002, 19.712], [7.183, 0.551, 23.877], [3.689, 5.804, 23.889], [8.762, 7.916, 17.065], [8.898, 10.242, 18.106], [3.733, 9.94, 20.255], [3.687, 9.684, 22.4], [7.234, 4.961, 20.188], [0.286, 1.875, 19.676], [7.187, 5.804, 23.894], [7.005, 7.734, 12.521], [8.937, 8.57, 22.126], [0.108, 9.846, 20.232], [8.915, 1.055, 19.746], [5.436, 3.32, 22.122], [0.194, 5.805, 23.897], [1.933, 1.845, 23.509], [0.147, 4.745, 20.314], [5.466, 0.907, 19.838], [7.27, 8.903, 18.381], [1.788, 9.763, 18.32], [0.188, 9.686, 22.402], [0.181, 0.551, 23.877], [8.939, 7.102, 23.522], [10.382, 8.764, 18.472], [7.186, 4.438, 22.419], [8.669, 7.853, 19.548], [3.684, 2.993, 23.938], [0.191, 8.248, 23.936], [3.441, 5.808, 11.147], [1.224, 1.214, 14.754], [7.161, 5.908, 10.971], [3.869, 8.656, 18.232], [2.302, 1.721, 17.624], [6.876, 9.492, 16.133], [1.802, 1.336, 11.474], [2.223, 3.895, 12.385], [8.713, 5.036, 17.988], [5.598, 10.152, 12.508], [5.297, 8.136, 14.427], [0.555, 6.94, 18.946], [10.397, 4.582, 12.65], [9.149, 0.966, 14.997], [3.61, 9.822, 15.949], [8.151, 5.892, 15.625], [5.566, 1.097, 16.098], [0.18, 3.308, 17.512]]}, "structure_after_r2SCAN": {"cell_angstrom": [10.5, 10.5, 29.0], "elements": "Si O O Si O O O O O O O O O O Si O O O O Si O Si O Si O O O Si O O Si O Si Si O O O O O Si O O Si Si Si Si Si O O O O O O Si Si O O O Si Si Si Si O O O O O O Si Si O O O O O Hf O O Hf Hf O O O Hf Hf O Hf O Hf O O Hf O O O O O O O O O O Hf Hf O Hf O Hf Hf Hf O O Hf O O O O O O O O Hf O O O O O O Hf O O Hf O Hf Hf O Hf O Hf Hf Hf O O O Sr O La La O O O O O O Sr O La O O La Sr Sr", "tags": "011000001100101101111111010100100110011011101011111001101100001100000110122221121212221222111222221221211121111121112211121121211222111122212122111111111111111111", "positions_angstrom": [[5.218, 5.362, 7.822], [1.112, 6.564, 11.656], [8.906, 4.575, 10.001], [4.324, 3.213, 5.933], [1.137, 1.319, 5.749], [6.629, 0.207, 5.951], [0.399, 10.289, 7.903], [4.559, 6.758, 7.263], [2.917, 3.217, 9.987], [9.942, 3.705, 14.694], [2.836, 3.386, 5.291], [2.194, 7.564, 6.479], [9.58, 8.314, 11.774], [7.838, 1.337, 8.068], [1.569, 3.46, 9.114], [0.877, 8.692, 9.95], [4.456, 1.588, 6.062], [8.798, 9.391, 9.02], [4.016, 8.038, 12.293], [5.464, 4.386, 15.441], [5.338, 5.543, 9.396], [4.503, 9.715, 9.21], [3.82, 10.318, 10.558], [5.492, 3.076, 12.615], [0.028, 6.51, 5.33], [9.576, 0.799, 10.363], [10.154, 7.907, 7.484], [0.166, 7.559, 10.886], [5.563, 3.87, 5.057], [4.366, 4.037, 7.355], [0.168, 1.651, 11.152], [4.326, 9.26, 6.11], [7.028, 4.199, 5.759], [9.867, 5.347, 8.971], [8.827, 8.231, 14.238], [3.38, 8.829, 8.475], [7.637, 2.713, 5.967], [5.47, 8.69, 10.093], [4.2, 2.208, 12.12], [1.472, 2.885, 6.027], [10.014, 2.139, 12.587], [8.102, 10.219, 12.716], [6.895, 0.514, 11.982], [0.607, 7.782, 6.16], [10.067, 2.123, 14.312], [0.201, 0.11, 6.282], [8.33, 8.581, 12.742], [6.877, 3.956, 16.181], [5.64, 10.363, 18.042], [5.541, 4.504, 11.914], [6.775, 2.065, 12.392], [1.792, 2.91, 7.619], [9.182, 0.542, 5.97], [4.678, 9.222, 11.483], [8.318, 0.406, 9.373], [9.522, 5.233, 7.38], [7.041, 0.442, 10.371], [0.383, 2.843, 10.054], [10.381, 8.952, 8.716], [7.81, 1.194, 6.467], [5.103, 0.162, 6.503], [3.623, 8.076, 7.049], [1.006, 5.0, 9.056], [5.475, 3.259, 14.21], [5.194, 0.178, 8.111], [0.514, 9.245, 5.446], [6.644, 5.122, 7.054], [0.252, 3.848, 5.554], [9.777, 5.136, 5.793], [2.751, 2.624, 11.561], [9.744, 6.831, 9.712], [8.309, 4.967, 5.071], [5.763, 5.932, 15.011], [5.458, 8.801, 21.904], [5.459, 6.082, 21.72], [1.961, 7.337, 23.302], [1.96, 6.083, 21.72], [3.63, 2.173, 19.695], [9.11, 6.15, 19.533], [5.456, 2.081, 23.293], [7.233, 10.223, 19.996], [3.706, 0.788, 23.658], [8.482, 5.577, 13.022], [7.207, 9.919, 22.19], [0.208, 4.674, 22.208], [1.955, 3.556, 21.911], [5.284, 6.173, 19.647], [7.205, 3.228, 23.727], [8.955, 2.081, 23.296], [8.958, 3.56, 21.915], [8.64, 2.46, 17.923], [1.921, 0.433, 16.174], [5.541, 2.417, 17.998], [7.207, 8.483, 23.724], [1.951, 0.833, 21.707], [8.962, 6.088, 21.726], [8.955, 0.834, 21.707], [1.96, 8.803, 21.904], [2.129, 4.787, 17.984], [0.206, 3.228, 23.729], [5.456, 0.83, 21.706], [4.107, 3.917, 16.149], [3.708, 4.671, 22.2], [1.95, 0.992, 19.56], [7.172, 2.351, 19.95], [3.747, 3.58, 18.149], [3.709, 8.485, 23.722], [1.945, 5.911, 19.584], [7.177, 3.731, 18.318], [8.888, 9.707, 15.611], [5.966, 7.631, 18.453], [3.712, 4.775, 20.084], [5.459, 7.335, 23.303], [5.368, 4.932, 18.168], [0.364, 9.595, 16.169], [3.514, 7.212, 19.478], [7.205, 0.787, 23.663], [3.711, 6.04, 23.675], [8.828, 8.062, 16.89], [8.922, 10.415, 17.875], [3.756, 10.169, 20.033], [3.709, 9.92, 22.186], [7.262, 5.179, 19.985], [0.287, 2.083, 19.475], [7.209, 6.04, 23.68], [6.968, 7.841, 12.379], [8.959, 8.806, 21.912], [0.135, 10.064, 20.014], [8.925, 1.23, 19.535], [5.458, 3.555, 21.908], [0.216, 6.041, 23.683], [1.955, 2.081, 23.294], [0.17, 4.961, 20.1], [5.479, 1.123, 19.633], [7.306, 9.075, 18.188], [1.802, 10.0, 18.098], [0.21, 9.922, 22.188], [0.203, 0.786, 23.663], [8.961, 7.338, 23.308], [10.416, 8.96, 18.262], [7.208, 4.674, 22.205], [8.714, 8.062, 19.36], [3.706, 3.229, 23.724], [0.213, 8.484, 23.722], [3.452, 5.826, 11.157], [1.015, 1.567, 14.785], [7.138, 5.899, 10.991], [3.896, 8.902, 18.054], [2.315, 1.941, 17.476], [6.906, 9.559, 15.958], [1.718, 1.322, 11.525], [2.169, 3.907, 12.327], [8.734, 5.206, 17.785], [5.561, 10.189, 12.486], [5.275, 8.271, 14.392], [0.587, 7.147, 18.727], [10.358, 4.633, 12.403], [8.931, 1.156, 14.92], [3.624, 10.072, 15.752], [8.232, 5.882, 15.396], [5.8, 1.256, 15.926], [0.199, 3.491, 17.37]]}, "run_times": ["melt and quench of 2 cells with the learned potential PET-MAD, 64 runs (162 atoms): 2,197 to 5,242 s each on 4 vCPUs (AMD EPYC, Intel Xeon).", "r²SCAN relaxation, 128 runs (162 atoms): 117 to 1,333 s each on 16 vCPUs (AMD EPYC, Intel Xeon).", "HSE06 single point, 4 runs (162 atoms): 443 to 691 s each on 16 vCPUs (AMD EPYC)."]}